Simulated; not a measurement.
{"material": "amorphous Ga₂Si₂O₇ on monolayer WSe₂", "family": "amorphous insulators on monolayer channels", "design": {"channel": "WSe2", "host": "Ga", "guest": "Si", "share": 0.5, "nitrogen": 0}, "what": "one periodic stack of amorphous Ga₂Si₂O₇ and monolayer WSe₂, with two interfaces", "formula": "Ga26W12H8O95Se24Si26", "method": "A stack is periodic, with one perfect trigonal prismatic sheet of 12 formula units between the two faces of a film of the insulator. The film was melted and quenched alone by the learned potential PET-MAD, with every mass set to 25 u, and four hydrogens on each face, which extra anions balance (two H₂O in an oxide). Restraints kept it within 21 Å, the anions apart, and each hydrogen on an anion near its face. That potential, with D3's dispersion, laid the sheet on the film and set the stack's height. Then r²SCAN+rVV10 relaxed its atoms for up to about eight steps at Γ, and r²SCAN at one other k-point lined up the sheet and the film's middle by the potentials at their atoms. The insulator's edges are medians over 6 cells of the glass alone, which PET-MAD quenched and r²SCAN relaxed. They are from PBE0 with 1/ε∞ of exact exchange, in one snapshot of PET-MAD's zero-point and 300 K vibrations. The sheet is cut from the 2H crystal, as r²SCAN+rVV10 relaxes that. Its edges are the free sheet's in HSE06, each moved as spin–orbit coupling moves r²SCAN's. The code is our DFT code, but for the crystal, the spin–orbit shifts and the glass's ε∞, which are VASP's.", "check_against_measurements": {"summary": "This method failed its check, against 20 barriers for holes by photoemission on MoS₂ and WS₂ of one or more layers. A change of insulator was 1.31 eV off (root mean square), where 0.5 was allowed and predicting no change gives 1.28. The values were 1.0 eV off, and the worst, one each of TiO₂ and ZnO, 2.5 eV. Three changes of channel on silica were 0.95 eV off, against 0.57. Six conduction edges by internal photoemission were from 0.4 eV too low to 1.4 eV too high. These figures are from before hydrogen was tethered to the anions in the melt. The channel's gap, which the barrier for electrons subtracts, is unchecked, as are the density, the permittivity and the bonds.", "properties": {}}, "caveats": ["The barriers rest on the dipoles of the film's faces, which the potential and the assumed amount of hydrogen set, and the standard errors leave that out. The potential feels no long-range field, and nothing keeps a film unpolarised. So a stack's barriers are for the film's middle, between faces whose own can differ by 2 eV. An insulator that is grown on a sheet may meet it quite differently, and its screening of the sheet's gap isn't included.", "A stack has a gap if r²SCAN gives it over 0.3 eV at its one k-point. The others are averaged in, and the mean is unsound if they are the majority.", "By our own rule, a cell is partly crystallised if its cations' strongest Bragg peak is over half a perfect crystal's. Glassy ones have 0.15 to 0.4 of it, and some lie between.", "The hybrid's gaps of these glasses can miss those of real films by about 2 eV either way. Silica's is 9.9 eV against a measured 8.9 (Afanas'ev and Stesmans, 2000).", "The quick quench leaves defects in some films, such as molecules of water, or silicon with under four anions."], "against_photoemission": "This very pair wasn't compared. In the check's SiO₂ on multilayer WSe₂, the insulator's conduction edge over the channel's valence edge is 0.41 eV below one group's measured value. This design may miss by another amount.", "this_stack": {"electron_barrier_ev": 0.204, "hole_barrier_ev": 4.871, "r2scan_gap_at_one_k_point_ev": 1.806}, "mean_of_all_stacks": {"electron_barrier_ev": 0.275, "hole_barrier_ev": 4.8, "percent_with_a_gap": 100.0}, "partly_crystallised": false, "strongest_bragg_peak_of_the_cations": 0.158, "closest_pair_across_without_hydrogen": {"atoms": "Se–O", "angstrom": 2.9}, "hydrogens_on_no_anion": 0, "oxygens_with_two_or_more_hydrogens": 0, "silicons_with_under_four_anions": 0, "quench_ps": 14.4, "structure_from_learned_potential": {"lattice_angstrom": [[11.424, 0.0, 0.0], [-5.712, 9.894, 0.0], [0.0, 0.0, 28.248]], "sites_fractional": [["W", 0.1461, 0.6511, 0.0571], ["Se", 0.8124, 0.3173, 0.9978], ["Se", 0.8131, 0.318, 0.1152], ["W", 0.3122, 0.9841, 0.0571], ["Se", 0.98, 0.652, 0.998], ["Se", 0.9792, 0.6505, 0.1161], ["W", 0.1452, 0.1506, 0.0563], ["Se", 0.8104, 0.8154, 0.9996], ["Se", 0.8127, 0.8176, 0.1167], ["W", 0.3117, 0.4846, 0.0566], ["Se", 0.9773, 0.1492, 0.9981], ["Se", 0.9797, 0.1518, 0.1155], ["W", 0.4786, 0.8177, 0.0575], ["Se", 0.146, 0.4852, 0.9977], ["Se", 0.1457, 0.484, 0.1156], ["W", 0.4784, 0.3175, 0.0568], ["Se", 0.145, 0.9829, 0.998], ["Se", 0.1462, 0.9853, 0.1159], ["W", 0.6451, 0.6504, 0.0579], ["Se", 0.3121, 0.3179, 0.9976], ["Se", 0.3107, 0.3174, 0.1147], ["W", 0.8115, 0.9835, 0.0574], ["Se", 0.48, 0.652, 0.9984], ["Se", 0.4774, 0.6498, 0.1164], ["W", 0.6454, 0.1508, 0.0569], ["Se", 0.313, 0.8178, 0.9983], ["Se", 0.3117, 0.8178, 0.1163], ["W", 0.8134, 0.4849, 0.0566], ["Se", 0.4787, 0.1508, 0.9979], ["Se", 0.4788, 0.1517, 0.1157], ["W", 0.9793, 0.8173, 0.0574], ["Se", 0.6451, 0.4845, 0.9986], ["Se", 0.6467, 0.4837, 0.1153], ["W", 0.9796, 0.3184, 0.0566], ["Se", 0.6455, 0.9835, 0.9984], ["Se", 0.6455, 0.9851, 0.1162], ["Si", 0.4833, 0.6457, 0.5436], ["O", 0.2832, 0.8766, 0.5643], ["Ga", 0.0826, 0.0579, 0.7761], ["O", 0.7412, 0.0657, 0.6091], ["Si", 0.7633, 0.7561, 0.6538], ["Ga", 0.8563, 0.9518, 0.7168], ["O", 0.4909, 0.0389, 0.3821], ["O", 0.8856, 0.8991, 0.7739], ["Si", 0.0158, 0.9276, 0.4747], ["Ga", 0.5604, 0.7337, 0.4008], ["O", 0.1421, 0.9386, 0.7556], ["Ga", 0.6219, 0.9639, 0.6536], ["Si", 0.9516, 0.6006, 0.5364], ["Si", 0.7059, 0.1269, 0.4684], ["O", 0.0014, 0.0446, 0.4482], ["O", 0.8195, 0.6167, 0.5311], ["O", 0.8523, 0.2419, 0.2834], ["O", 0.688, 0.5626, 0.7794], ["O", 0.4901, 0.3705, 0.8488], ["O", 0.2409, 0.5398, 0.3665], ["O", 0.0014, 0.4577, 0.2205], ["O", 0.4776, 0.3585, 0.1938], ["Ga", 0.2925, 0.9787, 0.2846], ["O", 0.1114, 0.8614, 0.2741], ["O", 0.65, 0.7275, 0.8517], ["O", 0.9857, 0.8039, 0.4386], ["O", 0.3475, 0.3736, 0.3473], ["O", 0.9016, 0.1398, 0.351], ["O", 0.2202, 0.3805, 0.6297], ["O", 0.6645, 0.6133, 0.6769], ["O", 0.4565, 0.3894, 0.745], ["O", 0.9397, 0.7567, 0.8353], ["O", 0.4005, 0.074, 0.2367], ["Si", 0.369, 0.2277, 0.7298], ["O", 0.907, 0.6759, 0.3558], ["O", 0.6697, 0.2661, 0.2255], ["O", 0.1909, 0.3721, 0.8044], ["Si", 0.0346, 0.8037, 0.3846], ["O", 0.1613, 0.7792, 0.3805], ["O", 0.9024, 0.8706, 0.5169], ["O", 0.6607, 0.1808, 0.7831], ["O", 0.861, 0.7942, 0.2833], ["Si", 0.8108, 0.304, 0.7959], ["O", 0.7514, 0.8377, 0.3889], ["O", 0.0445, 0.1188, 0.8309], ["O", 0.5271, 0.7943, 0.4575], ["Ga", 0.0576, 0.8187, 0.7048], ["O", 0.4547, 0.8714, 0.6311], ["O", 0.907, 0.926, 0.9068], ["O", 0.3316, 0.8644, 0.4764], ["Ga", 0.4962, 0.2531, 0.2358], ["O", 0.1439, 0.4004, 0.2818], ["O", 0.296, 0.109, 0.3264], ["Si", 0.9784, 0.3896, 0.7044], ["Si", 0.7733, 0.1573, 0.3315], ["Si", 0.3101, 0.4627, 0.3914], ["O", 0.498, 0.3409, 0.2942], ["Ga", 0.4906, 0.5018, 0.3016], ["Ga", 0.1347, 0.2465, 0.679], ["O", 0.8388, 0.208, 0.5002], ["O", 0.3891, 0.5645, 0.7039], ["O", 0.01, 0.162, 0.6201], ["O", 0.0266, 0.5215, 0.6719], ["Ga", 0.0215, 0.9538, 0.2953], ["Si", 0.1304, 0.5202, 0.2559], ["O", 0.4233, 0.5568, 0.8006], ["O", 0.6244, 0.0524, 0.7055], ["Si", 0.4007, 0.259, 0.3409], ["O", 0.6171, 0.7483, 0.7578], ["O", 0.7928, 0.7609, 0.5988], ["O", 0.6413, 0.0123, 0.3183], ["O", 0.7213, 0.8732, 0.6712], ["O", 0.0936, 0.3585, 0.5275], ["Si", 0.5446, 0.0853, 0.7447], ["Ga", 0.7829, 0.7405, 0.3413], ["O", 0.5036, 0.2738, 0.3834], ["Ga", 0.8442, 0.7206, 0.7766], ["Ga", 0.1479, 0.2732, 0.5761], ["O", 0.4372, 0.7754, 0.5422], ["Si", 0.9422, 0.3372, 0.53], ["O", 0.2713, 0.2048, 0.6859], ["O", 0.1078, 0.6156, 0.2965], ["O", 0.6475, 0.2213, 0.4467], ["O", 0.988, 0.6091, 0.5922], ["Si", 0.2155, 0.8608, 0.5109], ["Ga", 0.9672, 0.6808, 0.2894], ["O", 0.7413, 0.5779, 0.8906], ["O", 0.2686, 0.6174, 0.2272], ["Ga", 0.8702, 0.0183, 0.4062], ["Ga", 0.2365, 0.6926, 0.348], ["Ga", 0.2663, 0.5239, 0.7559], ["Ga", 0.8406, 0.3873, 0.251], ["Ga", 0.8144, 0.7702, 0.8755], ["Si", 0.3512, 0.8079, 0.7971], ["O", 0.4256, 0.9482, 0.7679], ["O", 0.8904, 0.3895, 0.7485], ["O", 0.0157, 0.1124, 0.7221], ["O", 0.0876, 0.3198, 0.8889], ["Ga", 0.5559, 0.5774, 0.7291], ["Ga", 0.2465, 0.3629, 0.4904], ["Si", 0.3556, 0.8019, 0.5888], ["O", 0.0849, 0.712, 0.5097], ["O", 0.2393, 0.2403, 0.533], ["O", 0.7871, 0.3968, 0.8335], ["Si", 0.8817, 0.1938, 0.6216], ["O", 0.2403, 0.8133, 0.8323], ["O", 0.238, 0.6515, 0.6121], ["O", 0.2607, 0.6769, 0.7636], ["Si", 0.0937, 0.6416, 0.6342], ["O", 0.3697, 0.5274, 0.5147], ["Ga", 0.0179, 0.2294, 0.2932], ["Si", 0.5497, 0.7158, 0.8102], ["O", 0.7209, 0.2488, 0.3579], ["Si", 0.7867, 0.7368, 0.5423], ["O", 0.8904, 0.2514, 0.6748], ["O", 0.4678, 0.1656, 0.7249], ["O", 0.0504, 0.1068, 0.2689], ["O", 0.47, 0.7954, 0.8246], ["O", 0.9771, 0.6859, 0.7514], ["O", 0.4578, 0.7895, 0.3656], ["O", 0.2121, 0.3476, 0.4283], ["Ga", 0.6807, 0.4708, 0.8333], ["O", 0.1413, 0.7855, 0.6582], ["O", 0.9114, 0.3161, 0.5863], ["O", 0.741, 0.0593, 0.425], ["O", 0.3596, 0.8746, 0.3103], ["O", 0.6363, 0.6996, 0.5257], ["O", 0.9115, 0.835, 0.6819], ["O", 0.0348, 0.9349, 0.3605], ["Si", 0.5901, 0.1985, 0.3934], ["Ga", 0.3458, 0.5534, 0.6418], ["O", 0.6016, 0.6372, 0.3378], ["Si", 0.4934, 0.9332, 0.3443], ["O", 0.1189, 0.3892, 0.7175], ["O", 0.466, 0.5578, 0.2443], ["O", 0.4541, 0.5565, 0.4149], ["O", 0.8231, 0.526, 0.2697], ["O", 0.4818, 0.6326, 0.6006], ["Si", 0.0534, 0.264, 0.8346], ["O", 0.2779, 0.1882, 0.7802], ["O", 0.5857, 0.0186, 0.5027], ["Si", 0.4717, 0.8675, 0.4887], ["Ga", 0.0963, 0.7952, 0.8018], ["O", 0.9217, 0.4598, 0.5135], ["Ga", 0.36, 0.3685, 0.8052], ["O", 0.1644, 0.966, 0.498], ["O", 0.9142, 0.2569, 0.8171], ["H", 0.3394, 0.594, 0.2316], ["H", 0.5437, 0.6468, 0.2396], ["H", 0.4725, 0.4327, 0.2087], ["H", 0.6504, 0.1737, 0.2264], ["H", 0.8112, 0.5627, 0.9033], ["H", 0.9609, 0.992, 0.8825], ["H", 0.0366, 0.2567, 0.9137], ["H", 0.4797, 0.3916, 0.8811]]}, "structure_after_r2scan": {"lattice_angstrom": [[11.424, 0.0, 0.0], [-5.712, 9.894, 0.0], [0.0, 0.0, 28.248]], "sites_fractional": [["W", 0.1158, 0.6327, 0.0517], ["Se", 0.782, 0.2988, 0.9921], ["Se", 0.7828, 0.2996, 0.1102], ["W", 0.2818, 0.9653, 0.0517], ["Se", 0.9493, 0.6326, 0.9923], ["Se", 0.9484, 0.6323, 0.1105], ["W", 0.1147, 0.1319, 0.0508], ["Se", 0.7794, 0.796, 0.9928], ["Se", 0.7815, 0.7988, 0.1103], ["W", 0.2814, 0.4656, 0.0511], ["Se", 0.9482, 0.133, 0.9921], ["Se", 0.9485, 0.1322, 0.1103], ["W", 0.4485, 0.799, 0.0515], ["Se", 0.1157, 0.4672, 0.9924], ["Se", 0.1159, 0.4659, 0.1107], ["W", 0.4477, 0.2983, 0.0518], ["Se", 0.116, 0.9653, 0.9922], ["Se", 0.1148, 0.9659, 0.1106], ["W", 0.614, 0.6307, 0.0515], ["Se", 0.2821, 0.2989, 0.9919], ["Se", 0.28, 0.2983, 0.11], ["W", 0.7815, 0.9657, 0.051], ["Se", 0.4483, 0.6324, 0.9922], ["Se", 0.4478, 0.6315, 0.1107], ["W", 0.6153, 0.1322, 0.0513], ["Se", 0.2823, 0.7993, 0.9924], ["Se", 0.282, 0.7989, 0.111], ["W", 0.7819, 0.4657, 0.0511], ["Se", 0.4481, 0.1319, 0.9925], ["Se", 0.4488, 0.1324, 0.1108], ["W", 0.9487, 0.7991, 0.0512], ["Se", 0.6128, 0.4634, 0.9926], ["Se", 0.6158, 0.4652, 0.1104], ["W", 0.9494, 0.2999, 0.0513], ["Se", 0.6145, 0.9654, 0.9921], ["Se", 0.6157, 0.9659, 0.1105], ["Si", 0.4935, 0.6543, 0.5456], ["O", 0.2926, 0.8855, 0.5652], ["Ga", 0.094, 0.0708, 0.7775], ["O", 0.7526, 0.0739, 0.6106], ["Si", 0.7737, 0.7662, 0.6557], ["Ga", 0.8683, 0.9632, 0.7181], ["O", 0.4958, 0.0356, 0.383], ["O", 0.8965, 0.9136, 0.7755], ["Si", 0.0228, 0.9314, 0.475], ["Ga", 0.5673, 0.731, 0.4042], ["O", 0.1516, 0.9496, 0.758], ["Ga", 0.6327, 0.974, 0.6552], ["Si", 0.9622, 0.6087, 0.5377], ["Si", 0.7163, 0.129, 0.4685], ["O", 0.008, 0.0466, 0.4476], ["O", 0.8306, 0.6259, 0.5333], ["O", 0.8513, 0.2335, 0.2812], ["O", 0.6994, 0.5765, 0.7828], ["O", 0.5023, 0.3828, 0.8507], ["O", 0.2531, 0.544, 0.3665], ["O", 0.0038, 0.4544, 0.2217], ["O", 0.444, 0.3235, 0.1934], ["Ga", 0.295, 0.9705, 0.2877], ["O", 0.1142, 0.8544, 0.2769], ["O", 0.6644, 0.7403, 0.8529], ["O", 0.9876, 0.8033, 0.4405], ["O", 0.3528, 0.3715, 0.3483], ["O", 0.8995, 0.1303, 0.3495], ["O", 0.233, 0.3921, 0.6306], ["O", 0.6737, 0.6238, 0.6788], ["O", 0.4702, 0.4018, 0.748], ["O", 0.9529, 0.7777, 0.8394], ["O", 0.4138, 0.0631, 0.2424], ["Si", 0.3815, 0.241, 0.7322], ["O", 0.9058, 0.6698, 0.3579], ["O", 0.6702, 0.2654, 0.2229], ["O", 0.2026, 0.3829, 0.8048], ["Si", 0.033, 0.7985, 0.3862], ["O", 0.1588, 0.7721, 0.3833], ["O", 0.9134, 0.8794, 0.5187], ["O", 0.6724, 0.1908, 0.7846], ["O", 0.8636, 0.7865, 0.2846], ["Si", 0.8215, 0.3164, 0.7971], ["O", 0.7559, 0.8314, 0.3906], ["O", 0.0558, 0.1319, 0.8317], ["O", 0.5311, 0.7887, 0.4614], ["Ga", 0.0653, 0.8258, 0.7084], ["O", 0.4659, 0.8845, 0.632], ["O", 0.9151, 0.9471, 0.9081], ["O", 0.3425, 0.8712, 0.4776], ["Ga", 0.4924, 0.2408, 0.2353], ["O", 0.1426, 0.3943, 0.2837], ["O", 0.2977, 0.1044, 0.3281], ["Si", 0.9883, 0.3991, 0.7056], ["Si", 0.7731, 0.1504, 0.3294], ["Si", 0.3187, 0.463, 0.3914], ["O", 0.4995, 0.3342, 0.2937], ["Ga", 0.4953, 0.4967, 0.2993], ["Ga", 0.1468, 0.2588, 0.6803], ["O", 0.8486, 0.2151, 0.5004], ["O", 0.4002, 0.5725, 0.7062], ["O", 0.0224, 0.1743, 0.6215], ["O", 0.0364, 0.5308, 0.6732], ["Ga", 0.0238, 0.9474, 0.2959], ["Si", 0.1297, 0.5151, 0.2582], ["O", 0.4351, 0.5687, 0.8029], ["O", 0.6336, 0.0626, 0.7069], ["Si", 0.4046, 0.2559, 0.3411], ["O", 0.6274, 0.7599, 0.7597], ["O", 0.8048, 0.7714, 0.6008], ["O", 0.6395, 0.0068, 0.317], ["O", 0.7324, 0.8841, 0.6728], ["O", 0.103, 0.3681, 0.5283], ["Si", 0.5552, 0.0964, 0.7465], ["Ga", 0.7815, 0.732, 0.3421], ["O", 0.5099, 0.2717, 0.3831], ["Ga", 0.854, 0.7364, 0.782], ["Ga", 0.1595, 0.2848, 0.5769], ["O", 0.4451, 0.782, 0.5442], ["Si", 0.9505, 0.3443, 0.5304], ["O", 0.2849, 0.2206, 0.6881], ["O", 0.1018, 0.6066, 0.2991], ["O", 0.6562, 0.2208, 0.4459], ["O", 0.0002, 0.6187, 0.5934], ["Si", 0.2257, 0.8681, 0.5114], ["Ga", 0.9649, 0.6734, 0.2908], ["O", 0.755, 0.5923, 0.893], ["O", 0.2717, 0.6182, 0.233], ["Ga", 0.8759, 0.0145, 0.4049], ["Ga", 0.2317, 0.687, 0.3487], ["Ga", 0.2776, 0.5345, 0.7579], ["Ga", 0.8396, 0.3821, 0.2495], ["Ga", 0.8247, 0.7845, 0.8817], ["Si", 0.3622, 0.819, 0.7989], ["O", 0.4362, 0.9598, 0.7698], ["O", 0.8996, 0.4002, 0.7492], ["O", 0.0277, 0.1235, 0.7226], ["O", 0.1018, 0.3358, 0.8888], ["Ga", 0.5696, 0.5889, 0.7321], ["Ga", 0.2557, 0.3711, 0.4909], ["Si", 0.3654, 0.812, 0.5903], ["O", 0.0961, 0.7186, 0.5108], ["O", 0.2457, 0.2462, 0.5333], ["O", 0.7982, 0.4102, 0.8341], ["Si", 0.8926, 0.2033, 0.6227], ["O", 0.2514, 0.8238, 0.834], ["O", 0.2491, 0.6633, 0.6144], ["O", 0.2737, 0.6887, 0.7647], ["Si", 0.1044, 0.652, 0.6361], ["O", 0.3779, 0.5318, 0.5188], ["Ga", 0.0167, 0.222, 0.2913], ["Si", 0.5612, 0.7278, 0.8126], ["O", 0.7243, 0.2438, 0.3566], ["Si", 0.7978, 0.746, 0.5443], ["O", 0.9002, 0.2614, 0.6758], ["O", 0.4792, 0.1776, 0.7271], ["O", 0.0511, 0.099, 0.2691], ["O", 0.4812, 0.8073, 0.8264], ["O", 0.9848, 0.6978, 0.7559], ["O", 0.4731, 0.7906, 0.3692], ["O", 0.2183, 0.3514, 0.4292], ["Ga", 0.6928, 0.485, 0.837], ["O", 0.1485, 0.7939, 0.661], ["O", 0.9197, 0.3233, 0.5868], ["O", 0.7493, 0.0562, 0.4266], ["O", 0.3568, 0.8617, 0.315], ["O", 0.6467, 0.7072, 0.5282], ["O", 0.9217, 0.8444, 0.6839], ["O", 0.0335, 0.9296, 0.3616], ["Si", 0.5958, 0.196, 0.3929], ["Ga", 0.3594, 0.5631, 0.6441], ["O", 0.6021, 0.6285, 0.3374], ["Si", 0.4971, 0.9267, 0.3462], ["O", 0.1294, 0.3997, 0.7185], ["O", 0.4643, 0.546, 0.242], ["O", 0.4611, 0.5531, 0.417], ["O", 0.8216, 0.5184, 0.2711], ["O", 0.4944, 0.6455, 0.603], ["Si", 0.0643, 0.2767, 0.8354], ["O", 0.2893, 0.2007, 0.7822], ["O", 0.5974, 0.0214, 0.5036], ["Si", 0.4809, 0.8711, 0.4901], ["Ga", 0.1057, 0.808, 0.8058], ["O", 0.9296, 0.4673, 0.5146], ["Ga", 0.3723, 0.3808, 0.808], ["O", 0.173, 0.9712, 0.4975], ["O", 0.9254, 0.2697, 0.8177], ["H", 0.3383, 0.5883, 0.2329], ["H", 0.5427, 0.6318, 0.2339], ["H", 0.448, 0.4048, 0.2058], ["H", 0.653, 0.1736, 0.2201], ["H", 0.8202, 0.5753, 0.9091], ["H", 0.9717, 0.0104, 0.8835], ["H", 0.0397, 0.2858, 0.9139], ["H", 0.4839, 0.3773, 0.8844]]}, "definitions": "The barrier for holes is the channel's valence edge less the insulator's, and that for electrons is the insulator's conduction edge less the channel's. By our own rule, the glass's valence edge passes over one filled level for every 20 anions, which in oxides usually puts it 0.2 to 0.7 eV under the highest, and with nitrogen can put it further. Its conduction edge passes over up to as many empty levels that are spread over fewer than ten atoms.", "run_times": ["r²SCAN and HSE06 on the channel in our DFT code, 2 runs (3 to 12 atoms): 24 to 45 s each on 16 vCPUs (AMD EPYC, Intel Xeon).", "melt, quench and vibrations of the glass with PET-MAD, 6 runs (121 atoms): 2,472 to 2,570 s each on 4 vCPUs (AMD EPYC).", "r²SCAN relaxation of the glass in our DFT code, 6 runs (121 atoms): 271 to 536 s each on 16 vCPUs (AMD EPYC, Intel Xeon).", "levels of the glass in our DFT code, once with HSE06 and twice with dielectric-dependent PBE0, 6 runs (121 atoms): 306 to 722 s each on 16 vCPUs (AMD EPYC).", "melt and quench of the film with PET-MAD, 16 runs (155 atoms): 1,133 to 2,859 s each on 4 vCPUs (AMD EPYC, Intel Xeon).", "relaxation of the sheet on the film with PET-MAD and D3, 16 runs (191 atoms): 289 to 915 s each on 4 vCPUs (AMD EPYC, Intel Xeon).", "r²SCAN+rVV10 relaxation of the stack in our DFT code, 16 runs (191 atoms): 80 to 355 s each on 16 vCPUs (AMD EPYC, Intel Xeon)."]}